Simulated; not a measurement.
{"formula": "CaTiPt2Ga2", "space_group": "P-3m1", "property": "relaxed structure and formation energy", "method": {"name": "r²SCAN", "program": "dft", "known_error": "On alloys and other crystals with few anions or none in our tests, it missed measured formation enthalpies by 0.05 eV per atom and volumes by 1.5% on average. Its competing phases and elements may have used any of our builds. Put on one zero, their energies agreed within 0.13 meV per atom in nine of ten, but about one magnetic run in fifty ended in another state."}, "notes": ["A learned potential took the relaxation's first steps, and DFT finished it. No distortion of lower symmetry was looked for, except any that an order of spins or orbitals brings, so the crystal may be unstable against one.", "The values with spin–orbit coupling rest on a further run, with no atom moved. All the others leave it out.", "The hull is built from a list of measured and predicted phases of these elements, in the same method. Most of those were relaxed by a learned potential and then loosely by DFT, which in a few left the potential's cell as it was.", "In our tests the cohesive energies of 22 transition metals missed by 0.4 eV per atom on average, and a compound carries its elements' errors in proportion.", "The states at the Fermi level are averaged over about 0.1 eV.", "Our list of phases has no other structure of this formula, so none was compared."], "structure": {"cell": {"a": 4.335, "c": 6.819}, "sites": [["Ca", "1a", 0, 0, 0], ["Ti", "1b", 0, 0, 0.5], ["Pt", "2d", "1/3", "2/3", 0.3095], ["Ga", "2d", "1/3", "2/3", 0.7027]], "relaxed_in": "r²SCAN", "before_relaxation": {"source": "a calculated one from the Alexandria database", "space_group": "P-3m1", "cell": {"a": 4.376, "c": 6.795}, "sites": [["Ca", "1a", 0, 0, 0], ["Ti", "1b", 0, 0, 0.5], ["Pt", "2d", "1/3", "2/3", 0.3057], ["Ga", "2d", "1/3", "2/3", 0.7041]]}}, "values": {"formation_energy_eV_per_atom": -0.932, "energy_above_hull_meV_per_atom": 17, "cohesive_energy_eV_per_atom": 4.9, "band_gap_eV": 0.0, "states_at_fermi_level_per_eV_per_atom": 0.53, "unenhanced_sommerfeld_coefficient_mJ_per_K2_per_mol_of_atoms": 1.26, "density_g_per_cm3": 9.24, "volume_Å3_per_atom": 18.49, "magnetic_order": "none", "formation_energy_with_spin_orbit_eV_per_atom": -0.923, "band_gap_with_spin_orbit_eV": 0.0, "states_at_fermi_level_with_spin_orbit_per_eV_per_atom": 0.54, "dimensions_of_bonding": 3, "is_polar": false, "nearest_neighbours_Å": {"Pt–Ga": 2.5, "Ti–Pt": 2.82, "Ca–Ga": 3.22}, "neighbours": {"Ca": "6 Ga at 3.22 Å, 6 Pt at 3.27 Å and 2 Ti at 3.41 Å", "Ti": "6 Pt at 2.82 Å, 6 Ga at 2.86 Å and 2 Ca at 3.41 Å", "Pt": "4 Ga (3 at 2.50 and 1 at 2.68 Å), 3 Ti at 2.82 Å and 3 Ca at 3.27 Å", "Ga": "4 Pt (3 at 2.50 and 1 at 2.68 Å), 3 Ti at 2.86 Å and 3 Ca at 3.22 Å"}, "shortest_distances_of_other_pairs_Å": {"Pt–Pt": 3.61, "Ga–Ga": 3.73}, "lowest_mixture_of_other_formulas": [{"formula": "CaPtGa", "space_group": "Pnma", "share_of_atoms": 0.5, "formation_energy_eV_per_atom": -0.989, "structure_is_from": "the Materials Project"}, {"formula": "TiPtGa", "space_group": "P-62c", "share_of_atoms": 0.5, "formation_energy_eV_per_atom": -0.909, "structure_is_by_analogy": true}], "energy_above_that_mixture_meV_per_atom": 17}, "notes_on_the_results": {"notes": ["The formation energy is relative to fcc Ca, ω-Ti (lower in r²SCAN than its usual form), fcc Pt and α-Ga.", "No lower state came from starting with parallel or opposed spins."]}, "run_times": {"relaxation_and_ground_state": ["The learned potential PET-MAD, first guess at the structure, which DFT may not use (6 atoms): 9 s on 4 vCPUs (AMD EPYC).", "r²SCAN single point, 9 runs: from 7 s (6 atoms, 320 k-points, light settings) to 22 s (12 atoms, 192 k-points, spin-polarised, light settings) on 4 vCPUs (AMD EPYC), summing to 1.7 min.", "r²SCAN single point, 2 runs (12 atoms, spin-polarised, light settings): 13 s (160 k-points) and 21 s (256 k-points) on 16 vCPUs (AMD EPYC).", "r²SCAN relaxation (6 atoms, 450 k-points, 5 steps): 17 s on 4 vCPUs (AMD EPYC).", "r²SCAN single point with band energies (6 atoms, 450 k-points, bands at 254 k-points): 23 s on 4 vCPUs (AMD EPYC).", "r²SCAN single point with density of states (6 atoms, 240 k-points, 1,920-point k-mesh for the density of states): 12 s on 4 vCPUs (AMD EPYC).", "r²SCAN+SOC single point with density of states (6 atoms, 240 k-points, 1,920-point k-mesh for the density of states): 22 s on 16 vCPUs (AMD EPYC).", "Together these used 26 vCPU-minutes."]}}